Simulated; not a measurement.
{"formula": "ZnNiO2", "space_group": "R-3m", "property": "electric field gradients and quadrupole couplings", "method": {"name": "r²SCAN+U (U = 2.4 eV on Ni)", "program": "our DFT code", "known_error": "In our tests on 74 crystals, none a known magnet or with a U, 83 quadrupole couplings lay typically 10% from the measured ones, but small ones can be far off, and in four salts with nearly degenerate d orbitals Fe's Mössbauer splittings were mostly 1.6 to 3 times too large."}, "notes": ["The gradients are for atoms at rest. Vzz is the tensor's principal value of largest size. A coupling is the size of eQVzz/h, for the isotope's tabulated quadrupole moment Q (Stone, IAEA, INDC(NDS)-0833, 2021).", "The gradient at Ni is less sure than the known error says. In our repeats of gradients over 0.3 × 10²¹ V/m² that passed our other checks, our DFT code's and VASP's sizes differed by over a quarter at 17 of 48 sites of Ni and 12 of 44 of Ir, against 4% of all others.", "The gradients are those of the magnetic state, whose order, uneven filling of the orbitals or slight distortion can give a site a gradient or an asymmetry that the structure's symmetry forbids. Where it makes a site's atoms differ, the largest is given. An NQR line leaves out the hyperfine field of that order, which would split it.", "The remaining notes are on the crystal's structure and ground state.", "In our tests on oxides of divalent Mn or Ni, the gap in r²SCAN with a U was mostly too narrow, by up to 1.8 eV.", "r²SCAN+U can choose the wrong magnetic order, or give one to a crystal that really has none."], "values": {"sites": {"Zn": {"Vzz_1e21_V_per_m2": -0.111, "asymmetry": 0.0, "Vzz_axis": "along c", "isotope": "67Zn", "quadrupole_coupling_size_MHz": 0.326, "highest_NQR_line_MHz": 0.098}, "Ni": {"Vzz_1e21_V_per_m2": 0.072, "asymmetry": 0.0, "isotope": "61Ni", "quadrupole_coupling_size_MHz": 0.281, "highest_NQR_line_MHz": 0.141}, "O": {"Vzz_1e21_V_per_m2": -0.078, "asymmetry": 0.0, "isotope": "17O", "quadrupole_coupling_size_MHz": 0.048, "highest_NQR_line_MHz": 0.014}}}, "structure": {"cell": {"a": 2.991, "c": 14.633}, "sites": [["Zn", "3a", 0, 0, 0], ["Ni", "3b", 0, 0, 0.5], ["O", "6c", 0, 0, 0.2488]], "relaxed_in": "r²SCAN+U (U = 2.4 eV on Ni)", "starting_structure": "a calculated one from the Alexandria database"}, "ground_state": {"method": "r²SCAN+U", "program": "our DFT code", "energy_above_hull_meV_per_atom": 61, "magnetic_order": "antiferromagnetic"}, "run_times": {"this_property": ["Our DFT code, r²SCAN+U single point with electric field gradients (8 atoms, 675 k-points, spin-polarised): 26 s on 4 vCPUs (Intel Xeon)."]}}